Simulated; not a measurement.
{"formula": "CsCr5S8", "space_group": "C2/m", "property": "refractive index and optical absorption", "method": {"name": "r²SCAN by independent particles, moved to HSE06's gap, without excitons, local fields, phonons or spin–orbit coupling", "program": "dft", "known_error": "We have no test on magnets, and in our tests on 54 other crystals with direct gaps over 1.2 eV, it missed the refractive index measured below the gap by 3% on average."}, "notes": ["In a magnet one shift for all transitions is crude, and those within an ion's own shell, which colour many such crystals, are missing.", "HSE06 can open a false gap in a magnetic chalcogenide, pnictide or intermetallic compound of V, Cr, Fe, Co or Ni that is really a metal, or make a real gap far too wide: in one of our tests three times the measured one.", "The onsets share the error of HSE06's gap. In our tests on 44 magnetic insulators of 3d metals, HSE06 missed the measured gap, mostly an edge of absorption, by 0.7 eV on average, and was usually too wide.", "The remaining notes are on the crystal's structure and ground state.", "r²SCAN can choose the wrong magnetic order, or give one to a crystal that really has none."], "caution": "Some of these results are doubtful; see the notes after them.", "values": {"refractive_index_at_long_wavelengths": 2.84, "electronic_permittivity": 8.09, "refractive_index_at_589_nm": 3.34, "refractive_index_at_589_nm_by_polarisation": {"at 22° from a": 3.28, "at 37° from c": 3.32, "along b": 3.43}, "birefringence_at_long_wavelengths": 0.153, "birefringence_at_589_nm": 0.154, "abbe_number": null, "onset_of_direct_absorption_at_1_per_μm_eV": 2.23, "onset_above_band_gap_eV": 0.17, "onset_of_direct_absorption_at_10_per_μm_eV": 2.48, "direct_absorption_at_589_nm_per_μm": 0.43, "efficiency_of_an_ideal_solar_cell_0.5_μm_thick_by_direct_absorption_percent": 18.0}, "structure": {"cell": {"a": 18.07, "b": 3.516, "c": 8.819, "beta": 105.23}, "sites": [["Cs", "2a", 0, 0, 0], ["Cr", "2d", 0, 0.5, 0.5], ["Cr", "4i", 0.1617, 0, 0.4847], ["Cr", "4i", 0.2055, 0, 0.833], ["S", "4i", 0.0762, 0, 0.6494], ["S", "4i", 0.2597, 0, 0.3403], ["S", "4i", 0.3269, 0, 0.0164], ["S", "4i", 0.4106, 0, 0.6599]], "relaxed_in": "r²SCAN", "starting_structure": "a measured one from the Crystallography Open Database"}, "ground_state": {"method": "r²SCAN", "program": "dft", "energy_above_hull_meV_per_atom": 0, "magnetic_order": "antiferromagnetic"}, "notes_on_the_results": {"notes": ["Every transition is moved up by 0.80 eV, which makes the least direct gap 2.07 eV, as in HSE06. That is also its band gap.", "The transition across r²SCAN's least direct gap is weak: its Kane energy 2|p|²/m is 0.08 eV, as a mean over polarisations. The first transition at that point whose mean Kane energy is 1 eV or more lies 0.70 eV higher.", "Some polarisation reaches 1 per μm at 2.09 eV, and at 2.30 eV all of them do, a spread of 0.21 eV. The first polarisation lies at 30° from a and the last along b, 90° apart.", "Up to 9 eV, the mean ε₂, smoothed, has peaks of 8.8 at 3.0 eV and 9.0 at 5.0 eV.", "Light of 589 nm lies above the direct gap, so the index there is the real part of a complex one, which we haven't tested and which can change fast with the wavelength. The mean index rises by 0.6047 from 656 to 486 nm, for an Abbe number of 3.9, which doesn't count, since the crystal absorbs at or near those wavelengths.", "Sunlight (AM1.5G) offers 13.2 mA/cm² above the band gap of 2.07 eV, of which a film 500 nm thick on a mirror, with no reflection at its front, absorbs 11.1. With only the radiative loss of a perfect absorber with that gap, a film's efficiency would be 18.0%.", "The remaining notes are on the crystal's structure and ground state.", "Learned potentials relaxed some other structures of this formula and put them higher, and DFT didn't calculate them, so one may still be lower.", "Without a U, the gap in r²SCAN of a compound with moments on an open d shell can be several times too narrow."]}, "run_times": {"this_property": ["HSE06 single point with band energies (28 atoms, 24 k-points, bands at 5 k-points, spin-polarised): 76 s on 32 vCPUs (AMD EPYC).", "r²SCAN single point with independent-particle optics, 2 runs (28 atoms, 96 k-points, spin-polarised): 1.7 min (1 k-point for the optics, 89 empty bands) and 63 min (155 empty bands) on 16 vCPUs (AMD EPYC).", "Together these used 18 vCPU-hours."]}}